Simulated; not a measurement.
{"formula": "SrGa4O7", "space_group": "C2/c", "property": "Seebeck coefficient against doping and temperature", "of": {"carriers": "holes"}, "method": {"name": "Boltzmann equation at a constant relaxation time, on r²SCAN's bands with spin–orbit coupling", "program": "The DFT code and BoltzTraP2 26.3.1"}, "notes": ["BoltzTraP2 interpolated the bands from 197 k-points that symmetry leaves distinct, and misses further points near the edges by about 1 meV.", "Each mass is that of one parabolic band with as many holes and the same conductivity or Seebeck coefficient.", "While one sign of carrier conducts, the coefficient depends on how the relaxation time changes with energy, and not on its length. The second set of values has scattering in proportion to the density of states, which in doped crystals missed measurements by more, nearly always falling short, and sometimes had the wrong sign.", "The highest power factor is sought among the dopings of 10¹⁷ to 10²¹ per cm³ that give the coefficient the carriers' own sign, and leave the Fermi level within 0.5 eV of the gap.", "Doping only moves the Fermi level in the static crystal's bands, which is crude at 10²¹ per cm³. Phonon drag and polarons are left out, and whether the crystal can be so doped or so heated isn't calculated.", "The remaining notes are on the crystal's structure and ground state.", "The gap in r²SCAN is typically 20 to 30% too narrow, by our tests."], "caution": "Some of these results are doubtful; see the notes after them.", "structure": {"cell": {"a": 13.488, "b": 9.215, "c": 5.713, "beta": 105.82}, "sites": [["Sr", "4e", 0, 0.1867, 0.25], ["Ga", "8f", 0.1195, 0.4396, 0.7596], ["Ga", "8f", 0.1684, 0.0881, 0.797], ["O", "4e", 0, 0.4651, 0.25], ["O", "8f", 0.1162, 0.0455, 0.0528], ["O", "8f", 0.1205, 0.2576, 0.6466], ["O", "8f", 0.1887, 0.4375, 0.0947]], "relaxed_in": "r²SCAN", "starting_structure": "a measured one from the Crystallography Open Database"}, "values": {"net_doping_per_cm3": [1e+18, 1e+19, 1e+20, 1e+21], "seebeck_coefficient_microvolt_per_K": {"300 K": [693, 494, 295, 83], "600 K": [724, 525, 326, 115], "900 K": [739, 541, 341, 132]}, "seebeck_coefficient_with_scattering_by_density_of_states_microvolt_per_K": {"300 K": [724, 526, 328, 116], "600 K": [756, 557, 357, 143], "900 K": [764, 566, 366, 152]}, "seebeck_coefficient_by_axis_microvolt_per_K": {"best conducting": {"300 K": [694, 495, 296, 84], "600 K": [724, 526, 326, 115], "900 K": [739, 540, 341, 130]}, "second": {"300 K": [643, 444, 246, 59], "600 K": [706, 508, 310, 129], "900 K": [780, 582, 386, 217]}, "third": {"300 K": [645, 446, 248, 61], "600 K": [703, 506, 308, 121], "900 K": [773, 575, 379, 208]}}, "conductivity_over_relaxation_time_1e18_per_ohm_m_s": {"300 K": [0.0098, 0.098, 0.98, 9.3], "600 K": [0.0092, 0.092, 0.92, 8.7], "900 K": [0.0086, 0.086, 0.86, 8.1]}, "conductivity_over_relaxation_time_by_axis_1e18_per_ohm_m_s": {"best conducting": {"300 K": [0.029, 0.29, 2.9, 28], "600 K": [0.027, 0.27, 2.7, 26], "900 K": [0.026, 0.26, 2.5, 24]}, "second": {"300 K": [0.00036, 0.0036, 0.034, 0.2], "600 K": [0.00025, 0.0025, 0.025, 0.2], "900 K": [0.00025, 0.0025, 0.024, 0.24]}, "third": {"300 K": [0.00018, 0.0018, 0.017, 0.11], "600 K": [0.00013, 0.0013, 0.013, 0.1], "900 K": [0.00012, 0.0012, 0.012, 0.12]}}, "fermi_level_below_the_valence_band_top_eV": {"300 K": [-0.16, -0.1, -0.04, 0.06], "600 K": [-0.35, -0.23, -0.11, 0.05], "900 K": [-0.55, -0.37, -0.18, 0.04]}, "conductivity_mass_in_electron_masses": {"300 K": [2.9, 2.9, 2.9, 3.0], "600 K": [3.1, 3.1, 3.1, 3.2], "900 K": [3.3, 3.3, 3.3, 3.5]}, "seebeck_mass_in_electron_masses": {"300 K": [4.7, 4.7, 4.5, 2.9], "600 K": [3.0, 3.0, 2.9, 2.1], "900 K": [2.2, 2.2, 2.2, 1.7]}, "highest_power_factor_over_relaxation_time_1e10_W_per_m_K2_s": {"300 K": 11, "600 K": 15, "900 K": 16}, "doping_at_that_power_factor_per_cm3": {"300 K": 3e+20, "600 K": 5e+20, "900 K": 5e+20}, "seebeck_coefficient_at_that_power_factor_microvolt_per_K": {"300 K": 189, "600 K": 188, "900 K": 194}, "gap_of_these_bands_eV": 3.21}, "ground_state": {"method": "r²SCAN", "program": "dft", "energy_above_hull_meV_per_atom": 4, "magnetic_order": "none"}, "notes_on_the_results": {"notes": ["The bands have a gap of 3.21 eV, against a gap of 3.21 eV without spin–orbit coupling.", "Within 0.3 eV of their top, the valence bands have maxima at Γ (one valley).", "The values without an axis are for grains of all orientations side by side. In so low a symmetry the axes are the conductivity's principal ones, which are found anew at each doping and temperature. It can conduct under 5% as well along the second and along the third as it does at best, so the coefficient there is of little use."], "on_the_method": {"known_error": "In our only tests with gaps over 1 eV in r²SCAN, on three oxides and TiCoSb, whose gaps reach 2.2 eV, it fell short of all 14 measured coefficients, typically by a third."}}, "run_times": {"this_property": ["r²SCAN+SOC single point with band energies, 3 runs (24 atoms, 32 k-points): from 33 s (bands at 42 k-points) to 92 s (bands at 145 k-points) on 16 vCPUs (AMD EPYC), summing to 2.7 min.", "BoltzTraP2, band interpolation and Boltzmann transport (24 atoms, 15 bands, 197 irreducible k-points): 6 s on 4 vCPUs (AMD EPYC).", "BoltzTraP2, band interpolation and search for valleys (24 atoms, 15 bands, 197 irreducible k-points): 2 s on 4 vCPUs (AMD EPYC).", "Together these used 44 vCPU-minutes."]}}